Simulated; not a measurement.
{"title": "H₂O breaking the Si–O back bond of (*O)₃Si(OH), with a second H₂O as the proton's relay, on α-quartz SiO₂(10-10) with 7.6 vicinal silanols per nm²", "sort": "cleavage of a back bond", "process": "chemical etching, by neutral molecules or atoms in a vacuum, with no ions, light or solvent", "equation": "(*O)₃Si(OH) + H₂O(g) + H₂O(g) → (*O)₂Si(OH)₂ + *OH + H₂O(g)", "notation": "A star marks an atom that is bound to the rest of the solid, a dot a dangling bond, and (g) one molecule or atom in the gas.", "surface": "α-quartz SiO₂(10-10) with 7.6 vicinal silanols per nm².", "molecules": ["H₂O, water"], "series": [{"series": "A molecule breaks one of a surface atom's bonds (the proton's relay: H₂O; the surface: α-quartz SiO₂(10-10) with 7.6 vicinal silanols per nm²; the site: 1; the bond: to *O (a back bond); the atom's end groups: (OH); the atom's bonds to the solid: 3)", "what_changes": "the etchant", "here": "H₂O"}, {"series": "A molecule breaks one of a surface atom's bonds (the etchant: H₂O; the surface: α-quartz SiO₂(10-10) with 7.6 vicinal silanols per nm²; the site: 1; the bond: to *O (a back bond); the atom's end groups: (OH); the atom's bonds to the solid: 3)", "what_changes": "the proton's relay", "here": "H₂O"}, {"series": "A molecule breaks one of a surface atom's bonds (the etchant: H₂O; the proton's relay: H₂O; the atom's end groups: (OH); the atom's bonds to the solid: 3; the kind of bond: one to the solid)", "what_changes": "the surface and its site, and where an atom has unlike bonds the one that breaks", "here": "α-quartz SiO₂(10-10) with 7.6 vicinal silanols per nm²; site 1; (*O)₃Si(OH); bond to *O (a back bond)"}, {"series": "A molecule breaks one of a surface atom's bonds (the etchant: H₂O; the proton's relay: H₂O; the surface: α-quartz SiO₂(10-10) with 7.6 vicinal silanols per nm²; the site: 1; the atom's end groups at first: (OH); the kind of bond: one to the solid; the earlier steps' gas: H₂O)", "what_changes": "the number of earlier steps on that atom", "here": "0, (*O)₃Si(OH), bond to *O (a back bond)"}], "method": {"slab": "The slab was cut from the bulk crystal, with six planes of Si. Its lowest layers are held at the bulk's places, and their cut bonds are capped with OH. Its top was annealed with the learned potential PET-MAD-S 1.6, and r²SCAN+rVV10 then chose among several forms. For this record DFT relaxed all but the 50 held atoms of the slab's 120 (Si₃₀H₂₀O₇₀), in a periodic cell of 11.12 by 11.80 Å at 85° (1.31 nm²) that is 25 Å high. The cell's sides and the held atoms' places were set beforehand, with our DFT code, another plane-wave PAW code.", "dft": "Plane-wave PAW DFT in VASP 6.6.1, with a cutoff of 500 eV, the Γ point alone, Gaussian smearing of 0.01 eV and a dipole correction. Each gas is one molecule in a box, at the same cutoff. The PAW datasets are VASP's H_GW, O_GW_new and Si, whose projectors are applied in real space on slabs. Structures were converged on r²SCAN+rVV10's own forces, to 0.03 eV/Å unless a doubt says otherwise, by our optimiser, in which a learned potential only chooses the next point. Each energy is then a single point from a fresh start, with its total moment held at a whole number. Where a closed shell on a slab had orbitals that polarise easily, or a narrow gap, a start with opposed moments was tried too, and a triplet if that won, if the gap was narrow or, in r²SCAN+rVV10, if one atom had filled and empty levels close together. A molecule with a small gap was tried at other total moments. Other methods began from r²SCAN+rVV10's moments, and on a slab kept an open shell's total. The lowest state is given, and that search can miss a lower one. The values in HSE06-D3(BJ), rev-vdW-DF2 and RPBE are such single points on r²SCAN+rVV10's structures, and not those methods' own minima or saddles. RPBE has no dispersion term, so can put a state that dispersion binds, as it does a large adsorbed molecule, far too high. The values on a finer k-mesh are single points on the same structures. Short launches in RPBE start each run, seed its spins, and print the charges of r²SCAN+rVV10's orbitals, which they then hold still. Their energies and forces, of which VASP can warn, aren't used. HSE06's exact exchange is on VASP's coarser grid (PRECFOCK = Fast), which by an estimate puts about 1% of such cases off by 0.02 to 0.05 eV, or over 10% of a small value.", "search": "Paths were searched with the potential PET-MAD (PET-MAD-S 1.6, learned from r²SCAN without spin), with D3(BJ) added. From 3 choices of reacting atoms it relaxed 179 poses with the bonds half made, tried to climb from 26 of them to saddles, and drove the bonds from 16 other starts, and found 11 paths, repeats included. 5 of the lowest paths were then tried in DFT. The record gives one that runs downhill from the gas if there is one, and otherwise the lowest, preferring those without side reactions. Each saddle has a negative curvature in DFT, and was followed down on both sides. A lower path, or another reaction altogether, may exist. Any barrier between the gas and the path's start wasn't searched for in DFT. Beside those counts, a second search from 40 new starts, with another learned potential, offered DFT two further paths. The lowest product was also sought by a second search, from new starts. Adsorbed forms were then sought again, by 236 relaxations on PET-MAD, this time also keeping those in which a proton passes to a base. DFT relaxed none of the new forms.", "clusters": "A value “on a cluster” is the slab's in HSE06-D3(BJ), plus the named method's less HSE06-D3(BJ)'s on H10O6Si2, which is cut from each structure around the reacting atoms, with H on its 5 cut bonds. A gas is its own cluster. Those runs are PySCF's, all-electron and scalar-relativistic (X2C), with density fitting and no counterpoise correction. The functionals are in x2c-TZVPPall with added diffuse functions, and the VV10 and rVV10 terms are evaluated on densities that were converged without them. CCSD(T) is on restricted Hartree–Fock orbitals in x2c-TZVPPall, with a frozen core, and without the empty natural orbitals that MP2 and HSE06 hardly fill. MP2 adds those orbitals and the step to x2c-QZVPPall with diffuse functions, without extrapolating. Whatever the cluster leaves out, such as most of a molecule's binding by dispersion, stays the hybrid's. As a test of the cut, the change from r²SCAN+rVV10 to HSE06-D3(BJ) in the barrier differs by 0.07 eV between cluster and slab, or 3% of that value. In six steps of deposition, ωB97M-V's values on a cluster lay a mean 0.07 eV (6%) from its values on the whole slab in our DFT code, mostly binding more, and 0.19 eV (25%) for one adsorption.", "zero_point_terms": "They are harmonic, from the vibrations of 13 atoms at and around the reacting bonds, with all the others held. DFT's are from central differences of 0.03 Å, which soften the turning of an X–H, so that a free H₂'s or HF's reads up to about 200i cm⁻¹. "}, "known_errors": ["Where 17 saddles from the same search were set against experiments, mostly for small molecules on silicon and metals, r²SCAN+rVV10's energy from the gas was off by 0.38 eV on average (70% of their mean size), and too low in 16. Against seven measured activation energies of eliminations from silanes, halodisilanes and germanes in the gas, r²SCAN+rVV10 with zero-point terms was off by 0.18 eV on average (8%), and missed our mark on the changes between like reactions (0.28 eV off, or about 100% of their mean size). On those molecules ωB97M-V (7%) and CCSD(T) (5%) met our marks. The highest step of one atom's removal didn't predict the measured activation energies of eight whole etches of Si and SiO₂, and missed our mark. Three of those, all by halogens or their atoms, had a stage for which no path to a stable product was found, and the other five were off by 0.8 eV on average (about 80%). These checks, and any counts of repeated searches, are from calculations in our DFT code, another code. The quickest 26 of 28 steps that were searched afresh in both codes had the same sort of outcome, though in one a search found only a part of the path. Their r²SCAN+rVV10 barriers and other energies differed by a mean 0.018 eV (under 2%), and by at most 0.05 eV but for two reaction energies (0.13 and 0.28 eV), whose searches probably found different products. The other 2 weren't compared.", "In a random 44 steps with a whole barrier, a harder search from another seed moved that by a mean 0.04 eV (3%), and lowered no highest saddle by over 0.05 eV, but in two it found only a barrier 0.3 or 0.5 eV (5 or 48%) higher. Of eight with a partial or stray path, it lowered one by 1.05 eV (75% of those barriers' mean). Of 11 with no barrier, it gave a saddle in one. ", "Energies are electronic ones, extrapolated to no smearing, with no zero-point, thermal or entropy terms and no spin–orbit coupling. They hold for this slab and coverage, and the slab's size wasn't varied for this case.", "A lower adsorbed form may still lie nearby. "], "doubts": ["Some of these results are doubtful; see the notes after them."], "reacting_bonds": {"mechanism_searched": "The reacting Si atom gains OH, and the O atom from which it parts gains H. The proton goes by way of a second H₂O, which takes it and gives up one of its own.", "site_and_mechanism": "by a relay", "bonds_to_form": ["Si71–O121", "O124–H122", "O77–H125"], "bonds_to_break": ["O121–H122", "O124–H125", "Si71–O77"]}, "outcome": "Two saddles were found on the path. The step's largest rise is from the adsorbed complex to the products apart.", "values": [{"quantity": "barrier", "definition": "The energy of saddle 1 less that of the adsorbed complex. It's the path's largest rise from a minimum to a later saddle. The path itself starts 0.28 eV above the latter, and no barrier between those two was calculated.", "eV": {"r²SCAN+rVV10": 2.34, "CCSD(T) on a cluster": 2.55, "HSE06-D3(BJ)": 2.51, "rev-vdW-DF2": 2.4, "RPBE": 3.01, "ωB97M-V on a cluster": 2.44, "r²SCAN+rVV10 on a finer k-mesh": 2.34}, "agreement": "The slab's 3 methods with dispersion span 0.17 eV, or 7% of r²SCAN+rVV10's value.", "zero_point_term_to_add_eV": {"r²SCAN+rVV10": -0.03}}, {"quantity": "saddle's energy from the gas", "definition": "The energy of saddle 1 less that of the reactants apart. It's negative where the saddle lies below the gas's level.", "eV": {"r²SCAN+rVV10": 1.01, "CCSD(T) on a cluster": 1.35, "HSE06-D3(BJ)": 1.26, "rev-vdW-DF2": 1.18, "RPBE": 2.53, "ωB97M-V on a cluster": 1.2, "r²SCAN+rVV10 on a finer k-mesh": 1.01}, "agreement": "The slab's 3 methods with dispersion agree on the sign, and span 0.25 eV, or 25% of r²SCAN+rVV10's value. RPBE, without dispersion, has the same sign as r²SCAN+rVV10.", "zero_point_term_to_add_eV": {"r²SCAN+rVV10": 0.2}}, {"quantity": "reverse barrier", "definition": "The energy of saddle 1 less that of the path's end. It's the largest such rise on the way back from the path's end.", "eV": {"r²SCAN+rVV10": 0.15, "CCSD(T) on a cluster": 0.13, "HSE06-D3(BJ)": 0.14, "rev-vdW-DF2": 0.17, "RPBE": 0.33, "ωB97M-V on a cluster": 0.07, "r²SCAN+rVV10 on a finer k-mesh": 0.15}, "agreement": "The slab's 3 methods with dispersion span 0.03 eV, or 20% of r²SCAN+rVV10's value.", "zero_point_term_to_add_eV": {"r²SCAN+rVV10": 0.0}}, {"quantity": "largest rise", "definition": "Each method's own largest rise from one state to a later one, between the reactants and the products, among the states that it calculated. In r²SCAN+rVV10 it's from the adsorbed complex to the products apart. In r²SCAN+rVV10 its surface after the step lies 1.80 eV above the lowest product found, so a better way to the gas may need up to that much less.", "eV": {"r²SCAN+rVV10": 3.0, "CCSD(T) on a cluster": 3.13, "HSE06-D3(BJ)": 3.1, "rev-vdW-DF2": 2.99, "RPBE": 3.06, "ωB97M-V on a cluster": 3.09, "r²SCAN+rVV10 on a finer k-mesh": 2.99}, "agreement": "The slab's 3 methods with dispersion span 0.11 eV, or 4% of r²SCAN+rVV10's value.", "zero_point_term_to_add_eV": {"r²SCAN+rVV10": -0.13}}, {"quantity": "adsorption energy", "definition": "The energy of the adsorbed complex less that of the reactants apart. It's negative where the gas binds, before it reacts. Only places near the reacting sites were searched.", "eV": {"r²SCAN+rVV10": -1.33, "CCSD(T) on a cluster": -1.2, "HSE06-D3(BJ)": -1.26, "rev-vdW-DF2": -1.21, "RPBE": -0.48, "ωB97M-V on a cluster": -1.24, "r²SCAN+rVV10 on a finer k-mesh": -1.33}, "agreement": "The slab's 3 methods with dispersion agree on the sign, and span 0.12 eV, or 9% of r²SCAN+rVV10's value. RPBE, without dispersion, has the same sign as r²SCAN+rVV10.", "zero_point_term_to_add_eV": {"r²SCAN+rVV10": 0.23}}, {"quantity": "reaction energy", "definition": "The energy of the products apart less that of the reactants apart. It's negative where the step releases energy. The surface after was relaxed from this path's end, and may not be in its lowest form.", "eV": {"r²SCAN+rVV10": 1.67, "CCSD(T) on a cluster": 1.93, "HSE06-D3(BJ)": 1.84, "rev-vdW-DF2": 1.78, "RPBE": 2.58, "ωB97M-V on a cluster": 1.86, "r²SCAN+rVV10 on a finer k-mesh": 1.67}, "agreement": "The slab's 3 methods with dispersion agree on the sign, and span 0.17 eV, or 10% of r²SCAN+rVV10's value. RPBE, without dispersion, has the same sign as r²SCAN+rVV10.", "zero_point_term_to_add_eV": {"r²SCAN+rVV10": 0.1}}, {"quantity": "reaction energy to the lowest product found", "definition": "The same equation's energy, to the lowest product of a separate search over sites and conformers, which a learned potential proposed and DFT relaxed. No path to that product was calculated. This case's series take this value. Its route or site: by a relay. In it O56 is bonded to H125 and Si46; Si71 is bonded to O111, O77, O65 and O121; O121 is bonded to H123 and Si71; H125 is bonded to O56.", "eV": {"r²SCAN+rVV10": -0.13, "HSE06-D3(BJ)": -0.02, "rev-vdW-DF2": -0.05, "RPBE": 0.32, "r²SCAN+rVV10 on a finer k-mesh": -0.13}, "agreement": "The slab's 3 methods with dispersion agree on the sign, and span 0.11 eV, or 85% of r²SCAN+rVV10's value. RPBE, without dispersion, has the opposite sign to r²SCAN+rVV10."}, {"quantity": "reaction energy before anything leaves", "definition": "The energy of the path's end less that of the reactants apart.", "eV": {"r²SCAN+rVV10": 0.86, "CCSD(T) on a cluster": 1.21, "HSE06-D3(BJ)": 1.12, "rev-vdW-DF2": 1.01, "RPBE": 2.19, "ωB97M-V on a cluster": 1.13, "r²SCAN+rVV10 on a finer k-mesh": 0.85}, "agreement": "The slab's 3 methods with dispersion agree on the sign, and span 0.26 eV, or 30% of r²SCAN+rVV10's value. RPBE, without dispersion, has the same sign as r²SCAN+rVV10.", "zero_point_term_to_add_eV": {"r²SCAN+rVV10": 0.21}}, {"quantity": "desorption energy of what leaves", "definition": "The energy of the products apart less that of the path's end. It includes the surface's relaxation afterwards, and no barrier to it was searched for. In r²SCAN+rVV10 its surface after the step lies 1.80 eV above the lowest product found, so a better way to the gas may need up to that much less.", "eV": {"r²SCAN+rVV10": 0.81, "CCSD(T) on a cluster": 0.72, "HSE06-D3(BJ)": 0.72, "rev-vdW-DF2": 0.77, "RPBE": 0.39, "ωB97M-V on a cluster": 0.73, "r²SCAN+rVV10 on a finer k-mesh": 0.81}, "agreement": "The slab's 3 methods with dispersion agree on the sign, and span 0.09 eV, or 11% of r²SCAN+rVV10's value. RPBE, without dispersion, has the same sign as r²SCAN+rVV10.", "zero_point_term_to_add_eV": {"r²SCAN+rVV10": -0.1}}], "rate_constants": {"about": "log₁₀ of rates in s⁻¹ over one saddle at one site, by harmonic transition-state theory. Each takes its method's energies, and r²SCAN+rVV10's quantum vibrations of the atoms that the zero-point terms cover, with those under 50 cm⁻¹ raised to that. The spread is that of the methods with dispersion. It isn't the whole error, since tunnelling, other paths, anharmonic motion and the other atoms' entropy are left out. None is given where a barrier is too low for the theory, or from a molecule that the method binds by under 3kT. They haven't been checked against measurements, and aren't rates of growth or etching.", "tables": [{"of": "From the adsorbed complex over saddle 1. The molecule can desorb instead, so this doesn't rank gases by how readily they react. The products lie above this saddle, so the whole step can be far slower.", "rates": [{"celsius": 25, "log10_per_second": {"r²SCAN+rVV10": -26.7, "CCSD(T) on a cluster": -30.3, "HSE06-D3(BJ)": -29.7, "rev-vdW-DF2": -27.7, "RPBE": -38.1, "ωB97M-V on a cluster": -28.4}, "spread_in_decades": 3.6}, {"celsius": 250, "log10_per_second": {"r²SCAN+rVV10": -10.0, "CCSD(T) on a cluster": -12.0, "HSE06-D3(BJ)": -11.7, "rev-vdW-DF2": -10.5, "RPBE": -16.4, "ωB97M-V on a cluster": -10.9}, "spread_in_decades": 2.0}, {"celsius": 600, "log10_per_second": {"r²SCAN+rVV10": -1.0, "CCSD(T) on a cluster": -2.2, "HSE06-D3(BJ)": -2.0, "rev-vdW-DF2": -1.4, "RPBE": -4.9, "ωB97M-V on a cluster": -1.6}, "spread_in_decades": 1.2}]}, {"of": "Backwards from the path's end over saddle 1. The molecule can desorb instead, so this doesn't rank gases by how readily they react.", "rates": [{"celsius": 25, "log10_per_second": {"r²SCAN+rVV10": 9.8, "CCSD(T) on a cluster": 10.0, "HSE06-D3(BJ)": 10.0, "rev-vdW-DF2": 9.4, "RPBE": 6.7, "ωB97M-V on a cluster": 11.1}, "spread_in_decades": 1.7}, {"celsius": 250, "log10_per_second": {"r²SCAN+rVV10": 10.8, "CCSD(T) on a cluster": 11.0, "HSE06-D3(BJ)": 11.0, "rev-vdW-DF2": 10.6, "RPBE": 9.1, "ωB97M-V on a cluster": 11.6}, "spread_in_decades": 1.0}, {"celsius": 600, "log10_per_second": {"r²SCAN+rVV10": 11.4, "CCSD(T) on a cluster": 11.5, "HSE06-D3(BJ)": 11.5, "rev-vdW-DF2": 11.3, "RPBE": 10.4, "ωB97M-V on a cluster": 11.9}, "spread_in_decades": 0.6}]}]}, "notes": ["Where two minima follow each other on the path, the saddle between them wasn't located. They can differ in conformation or in bonding."], "states": {"about": "All of these are r²SCAN+rVV10's, unless a key names another method. An atom's number is its place in the cell, and a bonded neighbour is any atom within about 1.3 times the sum of the covalent radii, which at a saddle can be a mere contact. Energies count from the surface before the step, with any arriving gas far away. An imaginary wavenumber is from DFT's curvature along a direction that the optimiser's model gave, so its size is roughly a lower limit. Stiff vibrations are the harmonic ones above 1300 cm⁻¹, of the atoms around the reacting bonds alone. A slab's gap and edges are those of the whole thin slab at its k-points, surface states and underside included, so they aren't the material's own. Where a molecule has no bound empty level, its LUMO is a state of its box. The dipole is the whole cell's, and is positive where its positive end is on top. Bader's charges are from VASP's smooth valence density, in basins that critic2 found, and in tests lay up to 0.23 e from those of our DFT code (about 6% of Si's, and 10% of H's). ", "in_order": [{"state": "the surface before the step", "is": "a minimum", "lengths_Å": {"Si71–O77": 1.61}, "stiff_vibrations_per_cm": [3405], "bonded_neighbours_Å": {"Si71": "O77 1.61, O111 1.61, O56 1.62, O65 1.63", "O77": "Si67 1.61, Si71 1.61"}, "bader_charges_e": {"Si71": 3.24, "O77": -1.63}, "gap_eV": {"r²SCAN+rVV10": 6.44, "HSE06-D3(BJ)": 7.54}, "band_edges_from_the_vacuum_eV": {"r²SCAN+rVV10": {"highest_filled": -8.5, "lowest_empty": -2.06}, "HSE06-D3(BJ)": {"highest_filled": -9.41, "lowest_empty": -1.87}}, "dipole_e_Å": -0.24, "angles_deg": {"Si71–O77–Si67": 140}}, {"state": "the first arriving gas", "is": "a molecule of H₂O", "lengths_Å": {"O121–H122": 0.96}, "stiff_vibrations_per_cm": [1629, 3778, 3882], "bonded_neighbours_Å": {"O121": "H122 0.96, H123 0.96", "H122": "O121 0.96"}, "bader_charges_e": {"O121": -1.25, "H122": 0.62}, "homo_lumo_gap_eV": {"r²SCAN+rVV10": 7.19, "HSE06-D3(BJ)": 7.95}}, {"state": "the second arriving gas", "is": "a molecule of H₂O", "lengths_Å": {"O124–H125": 0.96}, "stiff_vibrations_per_cm": [1629, 3778, 3882], "bonded_neighbours_Å": {"O124": "H125 0.96, H126 0.96", "H125": "O124 0.96"}, "bader_charges_e": {"O124": -1.25, "H125": 0.62}, "homo_lumo_gap_eV": {"r²SCAN+rVV10": 7.19, "HSE06-D3(BJ)": 7.95}}, {"state": "the adsorbed complex", "is": "a minimum off the path, the lowest that was found with the gas whole, which may lie at another site", "energy_eV": -1.33, "lengths_Å": {"O124–H122": 3.01, "O121–H122": 0.99, "O124–H125": 0.97, "O124–H110": 1.64, "H122–O115": 1.66}, "stiff_vibrations_per_cm": [1627, 1666, 3197, 3305, 3557, 3611, 3816], "bonded_neighbours_Å": {"H110": "O105 1.01", "O115": "H120 1.00, Si75 1.62", "O121": "H123 0.96, H122 0.99", "H122": "O121 0.99", "O124": "H126 0.97, H125 0.97", "H125": "O124 0.97"}, "bader_charges_e": {"H110": 0.69, "O115": -1.51, "O121": -1.31, "H122": 0.69, "O124": -1.32, "H125": 0.66, "sum over the atoms from the gas": 0.04}, "gap_eV": {"r²SCAN+rVV10": 6.22, "HSE06-D3(BJ)": 7.34}, "dipole_e_Å": 0.07}, {"state": "the path's start", "is": "a minimum", "energy_eV": -1.05, "lengths_Å": {"Si71–O121": 3.52, "O124–H122": 1.79, "O77–H125": 3.19, "O121–H122": 0.98, "O124–H125": 0.98, "Si71–O77": 1.61}}, {"state": "saddle 1", "is": "a saddle", "energy_eV": 1.01, "lengths_Å": {"Si71–O121": 1.77, "O124–H122": 0.99, "O77–H125": 0.99, "O121–H122": 2.67, "O124–H125": 2.24, "Si71–O77": 1.87}, "angles_deg": {"H122–O121–Si71": 69, "O77–Si71–O121": 79, "O121–H122–O124": 109, "H125–O124–H122": 94, "O124–H125–O77": 137, "Si71–O77–H125": 107}, "stiff_vibrations_per_cm": [1593, 3297, 3370, 3422, 3790, 3848], "bonded_neighbours_Å": {"Si71": "O111 1.65, O65 1.65, O56 1.72, O121 1.77, O77 1.87", "O77": "H125 0.99, Si67 1.71, Si71 1.87", "O121": "H123 0.96, Si71 1.77", "H122": "O124 0.99", "O124": "H126 0.96, H122 0.99", "H125": "O77 0.99"}, "bader_charges_e": {"Si71": 3.24, "O77": -1.53, "O121": -1.45, "H122": 0.71, "O124": -1.35, "H125": 0.7}, "gap_eV": {"r²SCAN+rVV10": 5.75, "HSE06-D3(BJ)": 6.86}, "dipole_e_Å": 0.2}, {"state": "intermediate 1", "is": "a minimum", "energy_eV": 0.88, "lengths_Å": {"Si71–O121": 1.75, "O124–H122": 0.99, "O77–H125": 0.99, "O121–H122": 3.11, "O124–H125": 3.72, "Si71–O77": 1.88}}, {"state": "intermediate 2", "is": "a minimum", "energy_eV": 0.83, "lengths_Å": {"Si71–O121": 1.74, "O124–H122": 0.99, "O77–H125": 0.99, "O121–H122": 3.15, "O124–H125": 3.77, "Si71–O77": 1.9}}, {"state": "saddle 2", "is": "a saddle", "energy_eV": 0.9, "lengths_Å": {"Si71–O121": 1.68, "O124–H122": 0.98, "O77–H125": 0.97, "O121–H122": 2.77, "O124–H125": 3.78, "Si71–O77": 2.44}, "angles_deg": {"H122–O121–Si71": 73, "O77–Si71–O121": 66, "O121–H122–O124": 104, "H125–O124–H122": 78, "O124–H125–O77": 136, "Si71–O77–H125": 81}, "stiff_vibrations_per_cm": [1650, 3310, 3411, 3633, 3784, 3808], "bonded_neighbours_Å": {"Si71": "O111 1.63, O65 1.64, O56 1.64, O121 1.68", "O77": "H125 0.97, Si67 1.62", "O121": "H123 0.96, Si71 1.68", "H122": "O124 0.98", "O124": "H126 0.96, H122 0.98", "H125": "O77 0.97"}, "bader_charges_e": {"Si71": 3.23, "O77": -1.48, "O121": -1.45, "H122": 0.69, "O124": -1.33, "H125": 0.67}, "gap_eV": {"r²SCAN+rVV10": 6.34, "HSE06-D3(BJ)": 7.46}, "dipole_e_Å": 0.02}, {"state": "the path's end", "is": "a minimum", "energy_eV": 0.86, "lengths_Å": {"Si71–O121": 1.66, "O124–H122": 0.98, "O77–H125": 0.98, "O121–H122": 2.75, "O124–H125": 3.68, "Si71–O77": 2.88}, "stiff_vibrations_per_cm": [1645, 3240, 3330, 3460, 3800, 3811], "bonded_neighbours_Å": {"Si71": "O111 1.61, O56 1.62, O65 1.63, O121 1.66", "O77": "H125 0.98, Si67 1.62", "O121": "H123 0.96, Si71 1.66", "H122": "O124 0.98", "O124": "H126 0.96, H122 0.98", "H125": "O77 0.98"}, "bader_charges_e": {"Si71": 3.23, "O77": -1.51, "O121": -1.47, "H122": 0.68, "O124": -1.31, "H125": 0.7}, "gap_eV": {"r²SCAN+rVV10": 6.27, "HSE06-D3(BJ)": 7.38}, "dipole_e_Å": 0.01}, {"state": "the surface after the step", "is": "a minimum", "lengths_Å": {"Si71–O121": 1.67, "O77–H125": 0.99, "Si71–O77": 2.98}, "stiff_vibrations_per_cm": [3209, 3299, 3810], "bonded_neighbours_Å": {"Si71": "O111 1.59, O56 1.63, O65 1.63, O121 1.67", "O77": "H125 0.99, Si67 1.62", "O121": "H123 0.96, Si71 1.67", "H125": "O77 0.99"}, "bader_charges_e": {"Si71": 3.23, "O77": -1.52, "O121": -1.47, "H125": 0.7}, "gap_eV": {"r²SCAN+rVV10": 6.27, "HSE06-D3(BJ)": 7.38}, "band_edges_from_the_vacuum_eV": {"r²SCAN+rVV10": {"highest_filled": -7.97, "lowest_empty": -1.7}, "HSE06-D3(BJ)": {"highest_filled": -8.88, "lowest_empty": -1.5}}, "dipole_e_Å": 0.05}, {"state": "the leaving gas", "is": "a molecule of H₂O", "lengths_Å": {"O124–H122": 0.96}, "stiff_vibrations_per_cm": [1637, 3787, 3890], "bonded_neighbours_Å": {"H122": "O124 0.96", "O124": "H122 0.96, H126 0.96"}, "bader_charges_e": {"H122": 0.63, "O124": -1.25}, "homo_lumo_gap_eV": {"r²SCAN+rVV10": 7.19, "HSE06-D3(BJ)": 7.96}}]}, "structures": {"about": "Positions in Å of the reacting groups and the atoms that hold them, with the vacuum along +z. The minima and saddles are r²SCAN+rVV10's. The slab is periodic in its plane, so two bonded atoms may be printed a cell apart.", "the path's start": "O56 4.59 10.92 12.42; O65 2.70 9.36 13.41; Si67 5.38 7.23 13.36; Si71 4.17 9.99 13.68; O77 5.22 8.77 13.82; O111 4.35 10.87 15.03; O121 3.76 7.71 16.34; H122 4.60 7.92 16.82; H123 3.15 7.29 16.95; O124 6.34 8.09 17.15; H125 6.98 8.14 16.41; H126 6.79 7.57 17.83", "saddle 1": "O56 4.74 10.87 12.63; O65 2.75 9.42 12.88; Si67 5.59 7.12 13.27; Si71 4.06 9.82 13.80; O77 5.62 8.80 13.63; O111 3.89 10.93 15.00; O121 3.75 8.53 14.98; H122 5.12 10.53 16.09; H123 2.88 8.62 15.38; O124 6.05 10.24 16.27; H125 6.16 8.94 14.45; H126 6.06 9.74 17.10", "saddle 2": "O56 4.76 11.00 12.69; O65 2.78 9.38 13.33; Si67 5.66 7.11 13.16; Si71 4.02 10.26 13.95; O77 5.79 8.73 13.24; O111 3.55 11.42 14.98; O121 4.70 9.35 15.20; H122 4.98 12.02 15.88; H123 4.48 9.77 16.04; O124 5.87 12.07 16.30; H125 6.18 9.01 14.08; H126 6.04 13.00 16.48", "the path's end": "O56 4.64 10.93 12.62; O65 2.63 9.44 13.42; Si67 5.66 7.08 13.25; Si71 3.84 10.40 13.93; O77 6.05 8.65 13.31; O111 3.45 11.59 14.94; O121 4.67 9.51 15.07; H122 4.93 12.14 15.86; H123 4.67 9.94 15.93; O124 5.80 12.05 16.32; H125 5.88 9.04 14.20; H126 6.05 12.94 16.60"}, "notes_on_the_results": {"doubts": ["Another proposed path, which might be lower, came to nothing in DFT. It reacted in another way first."]}, "run_times": ["search for the lowest product with the learned potential PET-MAD and D3(BJ), 2 runs (123 to 126 atoms): 444 to 483 s each on 16 vCPUs (Intel Xeon).", "search for the step's paths with the learned potential PET-MAD and D3(BJ) (126 atoms): 4,904 s on 16 vCPUs (Intel Xeon).", "starts for a second search with the learned potential PET-MAD and D3(BJ) (126 atoms): 574 s on 8 vCPUs (AMD EPYC).", "searches for saddles and their ends with a learned potential, and not DFT (126 atoms): 219 s on one shared H100.", "single points on a second search's paths with the learned potential PET-MAD and D3(BJ) (126 atoms): 689 s on 4 vCPUs (AMD EPYC).", "first guesses at the step's saddles with the learned potential PET-MAD and D3(BJ) (123 atoms): 412 s on 16 vCPUs (AMD EPYC).", "relaxations with a learned potential, and not DFT (123 atoms): 61 s on one shared H100.", "checks of the proposed structures with the learned potential PET-MAD and D3(BJ) (123 atoms): 24 s on 8 vCPUs (AMD EPYC).", "search for adsorbed complexes with the learned potential PET-MAD and D3(BJ), 2 runs (126 atoms): 1,058 to 1,096 s each on 16 vCPUs (AMD EPYC).", "single points of a molecule or a capped cluster in HSE06-D3(BJ), ωB97M-V, r²SCAN+rVV10, in a triple-zeta basis, in PySCF, 8 runs (3 to 18 atoms): 7 to 129 s each on 8 vCPUs (AMD EPYC).", "CCSD(T) of a molecule or a capped cluster in a triple-zeta basis, with MP2 in a quadruple-zeta one, in PySCF, 3 runs (3 to 12 atoms): 6 to 125 s each on 8 vCPUs (AMD EPYC).", "CCSD(T) of a molecule or a capped cluster in a triple-zeta basis, with MP2 in a quadruple-zeta one, in PySCF, 5 runs (15 to 18 atoms): 261 to 557 s each on 16 vCPUs (AMD EPYC)."]}